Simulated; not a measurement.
{"formula": "Li4MnGeO6", "space_group": "C2", "property": "orbital make-up of the electronic states", "method": {"name": "r²SCAN+U (U = 1.7 eV on Mn), with Löwdin's projections of the states", "program": "our DFT code", "known_error": "In our tests on eleven compounds of Cr to Ni, VASP's U, which acts on other orbitals than our DFT code's, gave the d states 1 to 9 points more of the valence edge, in one made the lowest empty state another band's, and moved the d states' centre up by up to 0.4 eV and the anion's p down by up to 0.6 in the five where those were compared, while another choice of orbitals often changes a share by 10 to 60% of itself."}, "notes": ["Our DFT code projects the states on free atoms' orbitals, made orthogonal by Löwdin's method, and our own script averages over energy, so counts and shares are approximate.", "A shell's centre is the mean energy of the middle 80% of its filled states, over all its element's atoms, and its marks are the means around their 10% and 90% points. Its count includes its share of the bonds, so a formally empty shell has one too.", "What a shell has below the lowest energy that is counted, as in the 2s bands of N, O and F, is left out, so its count can be short.", "Energies are from the valence-band top, and states are counted down to −12 eV, or −17 for Ge 4s. A shell may have gaps between its marks, so its centre is a mean and needn't be a level. Weight in a distant band can pull a mark far out, and the centre too.", "The U lowers the filled states of the shell that it acts on and raises the empty ones, so these figures depend on its size.", "The shares of the highest filled and the lowest empty state are means over any states that are degenerate with them. Those within 0.3 eV can differ, since a flatter band nearby can outweigh that state.", "The rest of the states lies in shells that aren't named, such as most elements' outer s, or in no orbital, as between the atoms. Most metals' empty p shells aren't projected on, so their neighbours' counts and shares take in part of that weight.", "The remaining notes are on the crystal's structure and ground state.", "In our tests on oxides, the gap in r²SCAN with a U missed measured ones by 0.5 eV on average, and was about as often too wide as too narrow.", "r²SCAN+U can choose the wrong magnetic order, or give one to a crystal that really has none."], "structure": {"cell": {"a": 4.937, "b": 8.535, "c": 5.023, "beta": 109.43}, "sites": [["Li", "2a", 0, 0, 0], ["Li", "2a", 0, 0.3214, 0], ["Li", "2a", 0, 0.6545, 0], ["Li", "2b", 0, 0.1597, 0.5], ["Mn", "2b", 0, 0.4922, 0.5], ["Ge", "2b", 0, 0.8266, 0.5], ["O", "4c", 0.216, 0.6605, 0.726], ["O", "4c", 0.2441, 0.839, 0.2776], ["O", "4c", 0.2459, 0.4797, 0.277]], "relaxed_in": "r²SCAN+U (U = 1.7 eV on Mn)", "starting_structure": "a calculated one from the Open Quantum Materials Database"}, "values": {"filled_shells": {"Mn 3d": {"electrons_per_atom": 4.8, "centre_eV": -3.41, "lower_mark_eV": -5.3, "upper_mark_eV": -0.8}, "Ge 4s": {"electrons_per_atom": 0.6, "centre_eV": -6.97, "lower_mark_eV": -7.3, "upper_mark_eV": -4.6}, "Ge 4p": {"electrons_per_atom": 0.9, "centre_eV": -4.26, "lower_mark_eV": -5.3, "upper_mark_eV": -2.0}, "O 2p": {"electrons_per_atom": 5.1, "centre_eV": -2.18, "lower_mark_eV": -5.0, "upper_mark_eV": -0.4}}, "shares_within_0.3_eV_of_the_valence_band_top_percent": {"O 2p": 89, "Mn 3d": 9, "the rest": 2}, "shares_within_0.3_eV_of_the_conduction_band_bottom_percent": {"Mn 3d": 51, "O 2p": 42, "Ge 4p": 1, "the rest": 6}, "shares_of_the_highest_filled_state_percent": {"O 2p": 92, "Mn 3d": 7, "the rest": 1}, "shares_of_the_lowest_empty_state_percent": {"Mn 3d": 54, "O 2p": 37, "Ge 4p": 1, "the rest": 8}}, "ground_state": {"method": "r²SCAN+U", "program": "our DFT code", "energy_above_hull_meV_per_atom": 1, "magnetic_order": "antiferromagnetic"}, "run_times": {"this_property": ["Our DFT code, r²SCAN+U single point with density of states (24 atoms, 90 k-points, 1,008-point k-mesh for the density of states, spin-polarised): 2.3 min on 16 vCPUs (Intel Xeon)."]}}